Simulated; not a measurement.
{"formula": "NaCu2UBr8", "space_group": "P-1", "property": "electric field gradients and quadrupole couplings", "method": {"name": "r²SCAN+U (U = 1 eV on uranium)", "program": "dft", "known_error": "In our tests on 74 crystals, none a known magnet or with a U, 83 quadrupole couplings lay typically 10% from the measured ones, but small ones can be far off, and in four salts with nearly degenerate d orbitals Fe's Mössbauer splittings were mostly 1.6 to 3 times too large."}, "notes": ["The gradients are for atoms at rest. Vzz is the tensor's principal value of largest size. A coupling is the size of eQVzz/h, for the isotope's tabulated quadrupole moment Q (Stone, IAEA, INDC(NDS)-0833, 2021). A site's number counts its element's sites in the structure's order.", "Spin–orbit coupling is left out, which can move the gradients at and beside U. In our tests it moved some heavy elements' by next to nothing, and Bi's in Bi₂Se₃ by over half.", "The gradients are those of the magnetic state, whose order, uneven filling of the orbitals or slight distortion can give a site a gradient or an asymmetry that the structure's symmetry forbids. Where it makes a site's atoms differ, the largest is given. An NQR line leaves out the hyperfine field of that order, which would split it.", "The remaining notes are on the crystal's structure and ground state.", "r²SCAN binds monovalent Cu in halides too weakly against divalent Cu and the metal, by 0.3 to 0.5 eV for each Cu atom in our tests against measurement. So it makes the real CuCl, CuBr and CuI unstable, and halides with less Cu too stable.", "The ground state's moments on uranium are the spins alone, without the orbital moments that spin–orbit coupling brings. The real moments on uranium, and their order, may be quite different, or they may vanish.", "r²SCAN+U can choose the wrong magnetic order, or give one to a crystal that really has none."], "caution": "Some of these results are doubtful; see the notes after them.", "structure": {"cell": {"a": 6.856, "b": 7.066, "c": 8.417, "alpha": 69.6, "beta": 90.31, "gamma": 81.66}, "sites": [["Na", "1a", 0, 0, 0], ["Cu", "2i", 0.4667, 0.3782, 0.1487], ["U", "1b", 0, 0, 0.5], ["Br", "2i", 0.1249, 0.2317, 0.6687], ["Br", "2i", 0.1327, 0.2564, 0.1888], ["Br", "2i", 0.3687, 0.7448, 0.5698], ["Br", "2i", 0.3987, 0.7428, 0.0646]], "relaxed_in": "r²SCAN+U (U = 1 eV on uranium)", "starting_structure": "a calculated one from the Alexandria database"}, "values": {"sites": {"Na": {"Vzz_1e21_V_per_m2": -0.38, "asymmetry": 0.39, "isotope": "23Na", "quadrupole_coupling_size_MHz": 0.957, "highest_NQR_line_MHz": 0.49}, "Cu": {"Vzz_1e21_V_per_m2": 9.67, "asymmetry": 0.26, "Vzz_axis": "at 37° to its shortest bond (to Br)", "isotope": "63Cu", "quadrupole_coupling_size_MHz": 51.4, "highest_NQR_line_MHz": 26.0}, "U": {"Vzz_1e21_V_per_m2": null}, "Br1": {"Vzz_1e21_V_per_m2": 8.18, "asymmetry": 0.82, "isotope": "79Br", "quadrupole_coupling_size_MHz": 61.0, "highest_NQR_line_MHz": 33.7}, "Br2": {"Vzz_1e21_V_per_m2": 15.6, "asymmetry": 0.56, "isotope": "79Br", "quadrupole_coupling_size_MHz": 116, "highest_NQR_line_MHz": 61.0}, "Br3": {"Vzz_1e21_V_per_m2": 18.7, "asymmetry": 0.65, "isotope": "79Br", "quadrupole_coupling_size_MHz": 140, "highest_NQR_line_MHz": 74.6}, "Br4": {"Vzz_1e21_V_per_m2": -26.3, "asymmetry": 0.14, "isotope": "79Br", "quadrupole_coupling_size_MHz": 196, "highest_NQR_line_MHz": 98.4}}}, "ground_state": {"method": "r²SCAN+U", "program": "dft", "energy_above_hull_meV_per_atom": 30, "magnetic_order": "antiferromagnetic", "kind_of_order_is_decided_in_this_method": false}, "notes_on_the_results": {"notes": ["In 10²¹ V/m², Vzz comes out as −6.22 (asymmetry 0.70) at U. That isn't given as a value, since the f shell may be partly filled, and this calculation can't be relied on for which of its orbitals are filled.", "By Löwdin's projections, Cu's d orbitals hold 9.65 electrons, and dxy + dx²−y² − (dxz + dyz)/2 − dz² is +0.28, with z along the axis of Vzz. These counts move charge from anions to cations, so they compare only between sites with like neighbours, and to about 0.03 electron. A positive imbalance makes Vzz more positive, but uneven p orbitals, which aren't counted, often outweigh it.", "Where the asymmetry is near 1, Vzz's sign and axis say little.", "The remaining notes are on the crystal's structure and ground state.", "The magnetic order is undecided, since the lowest states are too close to rank with confidence.", "The gap depends on the order: in r²SCAN+U and on the same k-points, another state, with a net moment of 1.0 μB per formula unit, has a gap that is 0.06 eV narrower.", "The electrons with a U may settle in several states, and this is the lowest that a search found in this cell.", "The crystal has moments on Cu, which has no U, and in our tests on such compounds the gap in r²SCAN+U was typically a third of HSE06's."]}, "run_times": {"this_property": ["r²SCAN+U single point with electric field gradients (24 atoms, 60 k-points, spin-polarised): 19 min on 16 vCPUs (Intel Xeon).", "r²SCAN+U single point (24 atoms, 60 k-points, spin-polarised): 5.6 min on 16 vCPUs (AMD EPYC).", "Together these used 6.6 vCPU-hours."]}}